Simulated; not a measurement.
{"subject": "A step of wet etching: the Si–N bond of Si(OH)₂F–NHSiH₃, attacked in water by F⁻ with NH₄⁺, with 3 further water molecules", "context": "The cluster is a free molecule that stands for one site of silicon nitride, with no lattice to hold it. The etchant is met in ammonium fluoride. Clusters and etchants are crossed systematically, so this needn't be a workable etch, and one step's rate isn't a film's etch rate.", "cluster_smiles": "O[Si:1](O)(F)[NH:2][SiH3]", "etchant_smiles": "[F-:3].[NH4+]", "numbered_atoms": "1 is the centre, 2 leaves it, and 3 or an atom like it attacks. Protons on N, O, S and halogens are free to move, so the names are of the starting forms.", "total_charge": 0, "method": {"search": "A learned potential (OrbMol-v2), with a correction for the solvent that we fitted to DFT, searched at random for the complexes, intermediates and saddles, with protons passing directly or by way of the other molecules. It kept only paths on which the named etchant breaks the named bond, though a water may bind the centre too, and which leave the cluster's other bonds whole. So an attack by another of the molecules, on another bond or on a capping group may be faster. Most of that search ran on a quicker network that we taught to copy the potential, which then refined the lowest. All structures are closed shells, so no path by way of radicals, or of the solid's own electrons and holes, was searched.", "structures_and_vibrations": "B3LYP-D4 in PySCF, in a C-PCM continuum of water with SMD's radii (but at least 2 Å for metals), then converged the lowest candidates, followed each saddle downhill to both its ends by relaxations in short steps, and gave the vibrations, by differences of its forces. Its basis is def2-SVP on H to F, and def2-TZVP on heavier atoms without the main groups' f functions, with diffuse functions on N, chalcogens and halogens. Every structure, vibration and energy here is from DFT or beyond. ", "energies": "Final energies are single points by PySCF, in the def2-TZVPD basis with density fitting, in SMD's continuum of water at 25 °C, with SMD18's radii for Br and I and at least 2 Å for each metal. Elements past Kr have def2's scalar-relativistic core potentials, and there is no other relativity, no spin–orbit coupling and no counterpoise correction. The second continuum is C-PCM, with 1.2 times the van der Waals radii (1.32 Å for H, and at least 2.4 Å for metals) and no surface tensions. The values in a vacuum are on the same structures. There most ions with two or more negative charges don't bind their last electrons, which only the basis holds in. CCSD(T) is a composite estimate of its basis limit in a vacuum, with ωB97M-V's solvation energy added: Hartree–Fock in quadruple zeta, MP2's correlation extrapolated from triple and quadruple zeta (both by PySCF), and Psi4's DLPNO-CCSD(T) less its local MP2 in triple zeta, with its normal cut-offs, but for a tight one on pairs and looser ones on triples. The bases are jun-cc-pV(n+d)Z for H, B to F and Al to Cl, cc-pwCVnZ for the d block, and aug-cc-pwCVnZ less its highest diffuse shell for the heavier p block, with core potentials from Cu on. The d block's outer cores and the heavier p block's d shells are correlated, and other cores are frozen. On 14 small reactions of ours, the local approximation was 0.014 eV (0.6% of their mean size) from canonical CCSD(T) on average, and at most 0.04 eV (3%), and bound every complex a little too weakly.", "charges_and_bond_orders": "Charges, Wiberg's bond orders (both in intrinsic atomic orbitals) and frontier levels are ωB97M-V's in SMD. Atoms are numbered by their lines in that point's own structure, and angles are in degrees.", "free_energies": "A free energy adds to each method's energy the zero-point and thermal terms of a rigid rotor and harmonic oscillator, with Grimme's free-rotor entropy for soft modes, at 1 mol/L. Each state is the lowest arrangement that was found for it, with no symmetry number or entropy of conformers, so values are for one bond. Changes of conformer and of hydrogen bonds, the moves of protons away from an intermediate's centre or within the reactants' and products' complexes, and a metal's uptake of water are all taken to be fast.", "barriers_and_rates": "The barrier is the largest rise in free energy along the path, from the separate reactants, their complex, or any intermediate that is reached before that rise's top. B3LYP-D4, with estimated thermal terms, judges which minima off the path are so reached. But where such a minimum seemed deep enough to raise the barrier, and its way in lay within about 30 kJ/mol of that top, ωB97M-V at 25 °C settles it for all methods. Every method's barrier is along the path that is lowest by ωB97M-V, which needn't be its own lowest. Rates are Eyring's, with no tunnelling or recrossing. The continuum is that of pure water at 25 °C at every temperature, which is a rough stand-in for a hot or concentrated bath, and its own entropy is counted in the energy. Bringing molecules together costs a gas's entropy here, so a barrier from the separate reactants probably grows too fast with temperature, by roughly 15 kJ/mol in 100 K, and these rates give no reliable activation energy."}, "known_errors": "These calculations missed their check against measurements, in every method. On 31 measured rates of molecules in water, ωB97M-V's barriers are 13 kJ/mol (17%) off on average, which is over a hundredfold in rate. It orders 49 of 53 clearly different pairs of molecules' rates rightly, but its differences are about as far off as the measured ones are large. Against 19 etch rates of Si, Ge and their compounds, each taken as one site's barrier, it's 27 kJ/mol (30%) off, and orders only 16 of 21 clear pairs rightly, so it doesn't predict selectivities. Its 22 activation energies are 30 kJ/mol (51%) too low on average. No molecule tested an oxidation, fluoride's attack on Si, or any bond of Si or Ge but Si–O, and nothing tested HfO₂, ZrO₂, a low-k film or any III–V compound but AlN. For Si–N bonds, ωB97M-V's barriers are 38 kJ/mol (40%) too low on average against six etch rates of silicon nitride, and they wrongly make it faster than silica in dilute HF. In our own tests, three new searches in place of the one, with an earlier and less thorough way of following them up, moved 102 barriers by 4 kJ/mol (6%) on average, 13 of them by over 10, and by at most 26. Converging and vibrating the structures again in a triple-zeta basis on every atom moved 21 smaller cases' barriers by 1.2 kJ/mol (1.4%) on average, and by at most 4. The forces leave out the grid's response. Adding it, on a finer grid, moved 34 structures' free energies by 0.3 kJ/mol on average (0.4% of a typical barrier), and by at most 3.", "separate_reactants": {"about": "The zero of every level is the cluster alone at 1 mol/L, and the etchant together with its waters at 1 mol/L, each in the continuum. That leaves out the coming together of F⁻ and NH₄⁺ from a dilute bath, whose free energy is −6 kJ/mol by ωB97M-V at 1 mol/L, from three waters round each. The etchant's waters are arranged as in a further search, for forms with fewer hydrogen bonds, whose softer vibrations lower the free energy. ", "cluster": {"centre": "Si2", "centre's_charge": 1.97, "centre's_neighbours": [{"atoms": "Si2–N5", "group": "NH(Si), which leaves", "length_ang": 1.689, "bond_order": 0.81, "charge": -1.22, "hydrogen_bonds_accepted": 0}, {"atoms": "Si2–O1", "group": "OH", "length_ang": 1.632, "bond_order": 0.77, "charge": -0.91, "hydrogen_bonds_accepted": 0, "angle_from_the_leaving_atom": 114}, {"atoms": "Si2–O3", "group": "OH", "length_ang": 1.63, "bond_order": 0.76, "charge": -0.91, "hydrogen_bonds_accepted": 0, "angle_from_the_leaving_atom": 106}, {"atoms": "Si2–F4", "group": "F", "length_ang": 1.616, "bond_order": 0.61, "charge": -0.59, "hydrogen_bonds_accepted": 0, "angle_from_the_leaving_atom": 113}], "highest_filled_eV": -10.157, "lowest_empty_eV": 0.668}, "etchant_with_its_waters": {"molecules": "F⁻ + NH₄⁺ + 3 H₂O", "highest_filled_eV": -11.274, "imaginary_modes_counted_as_real_per_cm": ["50i", "33i", "23i", "15i"]}}, "mechanism": "associative: the centre takes a new group, and the bond breaks afterwards", "lowest_path_found": [{"point": "the reactants' complex", "molecules": "Si₂H₆NO₂F + F⁻ + NH₄⁺ + 3 H₂O", "free_energy_at_25_C_kJ_per_mol": {"ωB97M-V": 22.5, "PBE0-D3(BJ)": 14.6, "r²SCAN-D4": 13.7, "LC-ωPBE-D3(BJ)": 25.5, "ωB97M-V in C-PCM": 13.6}, "energy_without_thermal_terms_by_ωB97M-V_kJ_per_mol": -57.8, "centre": "Si2", "centre's_charge": 1.94, "centre's_neighbours": [{"atoms": "Si2–N5", "group": "NH(Si), which leaves", "length_ang": 1.7, "bond_order": 0.79, "charge": -1.21, "hydrogen_bonds_accepted": 0}, {"atoms": "Si2–O1", "group": "OH", "length_ang": 1.636, "bond_order": 0.75, "charge": -0.91, "hydrogen_bonds_accepted": 1, "angle_from_the_leaving_atom": 111}, {"atoms": "Si2–O3", "group": "OH", "length_ang": 1.615, "bond_order": 0.81, "charge": -0.95, "hydrogen_bonds_accepted": 0, "angle_from_the_leaving_atom": 112}, {"atoms": "Si2–F4", "group": "F", "length_ang": 1.62, "bond_order": 0.61, "charge": -0.59, "hydrogen_bonds_accepted": 0, "angle_from_the_leaving_atom": 111}]}, {"point": "saddle 1", "what": "Between the two ends of its descents, Si2–F7 forms.", "unstable_mode_per_cm": "86i", "that_mode_mostly_changes": ["Si2–F7"], "free_energy_at_25_C_kJ_per_mol": {"ωB97M-V": 36.0, "PBE0-D3(BJ)": 37.3, "r²SCAN-D4": 31.9, "LC-ωPBE-D3(BJ)": 42.4, "ωB97M-V in C-PCM": 30.5}, "energy_without_thermal_terms_by_ωB97M-V_kJ_per_mol": -46.0, "centre": "Si2", "centre's_charge": 1.93, "centre's_neighbours": [{"atoms": "Si2–N5", "group": "NH(Si), which leaves", "length_ang": 1.705, "bond_order": 0.78, "charge": -1.2, "hydrogen_bonds_accepted": 0}, {"atoms": "Si2–O1", "group": "OH", "length_ang": 1.658, "bond_order": 0.7, "charge": -0.88, "hydrogen_bonds_accepted": 1, "angle_from_the_leaving_atom": 119}, {"atoms": "Si2–O3", "group": "OH", "length_ang": 1.633, "bond_order": 0.78, "charge": -0.93, "hydrogen_bonds_accepted": 0, "angle_from_the_leaving_atom": 119}, {"atoms": "Si2–F4", "group": "F", "length_ang": 1.635, "bond_order": 0.58, "charge": -0.61, "hydrogen_bonds_accepted": 0, "angle_from_the_leaving_atom": 101}, {"atoms": "Si2–F7", "group": "F", "length_ang": 2.411, "bond_order": 0.13, "charge": -0.67, "hydrogen_bonds_accepted": 2, "angle_from_the_leaving_atom": 79}]}, {"point": "intermediate 1", "what": "an adduct", "molecules": "Si₂H₆NO₂F₂⁻ + NH₄⁺ + 3 H₂O", "free_energy_at_25_C_kJ_per_mol": {"ωB97M-V": 13.1, "PBE0-D3(BJ)": 13.2, "r²SCAN-D4": 8.8, "LC-ωPBE-D3(BJ)": 18.4, "ωB97M-V in C-PCM": 7.7}, "energy_without_thermal_terms_by_ωB97M-V_kJ_per_mol": -75.8, "centre": "Si2", "centre's_charge": 1.9, "centre's_neighbours": [{"atoms": "Si2–N5", "group": "NH(Si), which leaves", "length_ang": 1.75, "bond_order": 0.7, "charge": -1.18, "hydrogen_bonds_accepted": 1}, {"atoms": "Si2–O1", "group": "OH", "length_ang": 1.687, "bond_order": 0.67, "charge": -0.88, "hydrogen_bonds_accepted": 1, "angle_from_the_leaving_atom": 119}, {"atoms": "Si2–O3", "group": "OH", "length_ang": 1.675, "bond_order": 0.71, "charge": -0.92, "hydrogen_bonds_accepted": 0, "angle_from_the_leaving_atom": 122}, {"atoms": "Si2–F4", "group": "F", "length_ang": 1.744, "bond_order": 0.45, "charge": -0.63, "hydrogen_bonds_accepted": 1, "angle_from_the_leaving_atom": 91}, {"atoms": "Si2–F7", "group": "F", "length_ang": 1.724, "bond_order": 0.47, "charge": -0.65, "hydrogen_bonds_accepted": 0, "angle_from_the_leaving_atom": 90}]}, {"point": "saddle 2", "what": "Between the two ends of its descents, H21 moves from N8 to N5.", "unstable_mode_per_cm": "775i", "that_mode_mostly_changes": ["N8–H21", "N5–H21"], "free_energy_at_25_C_kJ_per_mol": {"ωB97M-V": 38.5, "PBE0-D3(BJ)": 34.2, "r²SCAN-D4": 26.9, "LC-ωPBE-D3(BJ)": 41.5, "ωB97M-V in C-PCM": 31.8}, "energy_without_thermal_terms_by_ωB97M-V_kJ_per_mol": -35.9, "centre": "Si2", "centre's_charge": 1.93, "centre's_neighbours": [{"atoms": "Si2–N5", "group": "NH₂(Si), which leaves", "length_ang": 1.826, "bond_order": 0.56, "charge": -1.04, "hydrogen_bonds_accepted": 0}, {"atoms": "Si2–O1", "group": "OH", "length_ang": 1.662, "bond_order": 0.72, "charge": -0.89, "hydrogen_bonds_accepted": 1, "angle_from_the_leaving_atom": 117}, {"atoms": "Si2–O3", "group": "OH", "length_ang": 1.667, "bond_order": 0.73, "charge": -0.91, "hydrogen_bonds_accepted": 0, "angle_from_the_leaving_atom": 120}, {"atoms": "Si2–F4", "group": "F", "length_ang": 1.696, "bond_order": 0.5, "charge": -0.66, "hydrogen_bonds_accepted": 0, "angle_from_the_leaving_atom": 90}, {"atoms": "Si2–F7", "group": "F", "length_ang": 1.736, "bond_order": 0.46, "charge": -0.65, "hydrogen_bonds_accepted": 0, "angle_from_the_leaving_atom": 87}], "other_changing_bonds": [{"atoms": "N5–H21", "length_ang": 1.219, "bond_order": 0.51}, {"atoms": "N8–H21", "length_ang": 1.411, "bond_order": 0.34}]}, {"point": "intermediate 2", "what": "an adduct", "molecules": "Si₂H₇NO₂F₂ + NH₃ + 3 H₂O", "free_energy_at_25_C_kJ_per_mol": {"ωB97M-V": 23.3, "PBE0-D3(BJ)": 24.1, "r²SCAN-D4": 18.6, "LC-ωPBE-D3(BJ)": 30.7, "ωB97M-V in C-PCM": 13.6}, "energy_without_thermal_terms_by_ωB97M-V_kJ_per_mol": -57.7, "centre": "Si2", "centre's_charge": 1.94, "centre's_neighbours": [{"atoms": "Si2–N5", "group": "NH₂(Si), which leaves", "length_ang": 2.026, "bond_order": 0.39, "charge": -0.94, "hydrogen_bonds_accepted": 0}, {"atoms": "Si2–O1", "group": "OH", "length_ang": 1.65, "bond_order": 0.72, "charge": -0.92, "hydrogen_bonds_accepted": 1, "angle_from_the_leaving_atom": 86}, {"atoms": "Si2–O3", "group": "OH", "length_ang": 1.644, "bond_order": 0.76, "charge": -0.94, "hydrogen_bonds_accepted": 0, "angle_from_the_leaving_atom": 92}, {"atoms": "Si2–F4", "group": "F", "length_ang": 1.645, "bond_order": 0.57, "charge": -0.61, "hydrogen_bonds_accepted": 0, "angle_from_the_leaving_atom": 85}, {"atoms": "Si2–F7", "group": "F", "length_ang": 1.685, "bond_order": 0.53, "charge": -0.64, "hydrogen_bonds_accepted": 0, "angle_from_the_leaving_atom": 175}]}, {"point": "saddle 3", "what": "Between the two ends of its descents, Si2–N5 breaks and H12 moves from O1 to N8.", "unstable_mode_per_cm": "69i", "that_mode_mostly_changes": ["Si2–N5"], "free_energy_at_25_C_kJ_per_mol": {"ωB97M-V": 24.3, "PBE0-D3(BJ)": 24.5, "r²SCAN-D4": 15.8, "LC-ωPBE-D3(BJ)": 35.2, "ωB97M-V in C-PCM": 13.2}, "energy_without_thermal_terms_by_ωB97M-V_kJ_per_mol": -44.4, "centre": "Si2", "centre's_charge": 2.0, "centre's_neighbours": [{"atoms": "Si2–N5", "group": "NH₂(Si), which leaves", "length_ang": 2.663, "bond_order": 0.13, "charge": -0.99, "hydrogen_bonds_accepted": 0}, {"atoms": "Si2–O1", "group": "OH", "length_ang": 1.611, "bond_order": 0.79, "charge": -0.93, "hydrogen_bonds_accepted": 1, "angle_from_the_leaving_atom": 79}, {"atoms": "Si2–O3", "group": "OH", "length_ang": 1.61, "bond_order": 0.82, "charge": -0.93, "hydrogen_bonds_accepted": 0, "angle_from_the_leaving_atom": 83}, {"atoms": "Si2–F4", "group": "F", "length_ang": 1.614, "bond_order": 0.61, "charge": -0.59, "hydrogen_bonds_accepted": 0, "angle_from_the_leaving_atom": 76}, {"atoms": "Si2–F7", "group": "F", "length_ang": 1.636, "bond_order": 0.59, "charge": -0.61, "hydrogen_bonds_accepted": 0, "angle_from_the_leaving_atom": 174}], "other_changing_bonds": [{"atoms": "O1–H12", "length_ang": 1.065, "bond_order": 0.58}, {"atoms": "N8–H12", "length_ang": 1.52, "bond_order": 0.26}]}, {"point": "the products' complex", "molecules": "SiH₃O₃F₂⁻ + SiH₅N + NH₄⁺ + 2 H₂O", "free_energy_at_25_C_kJ_per_mol": {"ωB97M-V": -14.3, "PBE0-D3(BJ)": -13.2, "r²SCAN-D4": -20.9, "LC-ωPBE-D3(BJ)": -7.6, "ωB97M-V in C-PCM": -18.9}, "energy_without_thermal_terms_by_ωB97M-V_kJ_per_mol": -101.7, "centre": "Si2", "centre's_charge": 1.94, "centre's_neighbours": [{"atoms": "Si2–N5", "group": "NH₂(Si), which leaves", "length_ang": 3.906, "bond_order": 0, "charge": -1.01, "hydrogen_bonds_accepted": 1}, {"atoms": "Si2–O1", "group": "OH", "length_ang": 1.675, "bond_order": 0.71, "charge": -0.93, "hydrogen_bonds_accepted": 0}, {"atoms": "Si2–O3", "group": "OH", "length_ang": 1.69, "bond_order": 0.66, "charge": -0.89, "hydrogen_bonds_accepted": 1}, {"atoms": "Si2–F4", "group": "F", "length_ang": 1.719, "bond_order": 0.47, "charge": -0.64, "hydrogen_bonds_accepted": 1}, {"atoms": "Si2–F7", "group": "F", "length_ang": 1.736, "bond_order": 0.48, "charge": -0.67, "hydrogen_bonds_accepted": 0}, {"atoms": "Si2–O9", "group": "OH", "length_ang": 1.671, "bond_order": 0.69, "charge": -0.9, "hydrogen_bonds_accepted": 1}]}], "barrier": {"at_25_C_kJ_per_mol": {"ωB97M-V": 38.5, "PBE0-D3(BJ)": 37.3, "r²SCAN-D4": 31.9, "LC-ωPBE-D3(BJ)": 42.4, "ωB97M-V in C-PCM": 31.8}, "range_over_the_methods_kJ_per_mol": 10.6, "that_range_as_percent_of_ωB97M-V's_barrier": 28, "by_ωB97M-V_it_runs": "from the separate reactants to saddle 2", "its_parts_by_ωB97M-V_kJ_per_mol": {"energy_in_a_vacuum": -130.4, "the_continuum": 94.6, "zero_point_energy": 8.4, "thermal_enthalpy": -7.5, "minus_T_times_entropy": 73.5}, "the_same_rise_by_the_structures'_B3LYP-D4_kJ_per_mol": 47.3}, "rates": [{"celsius": 25, "barrier_by_ωB97M-V_kJ_per_mol": 38.5, "log10_of_the_rate_per_second_with_1_mol_per_L_of_etchant_with_its_parts_together": {"ωB97M-V": 6.1, "PBE0-D3(BJ)": 6.3, "r²SCAN-D4": 7.2, "LC-ωPBE-D3(BJ)": 5.4, "ωB97M-V in C-PCM": 7.2}}, {"celsius": 80, "barrier_by_ωB97M-V_kJ_per_mol": 51.1, "log10_of_the_rate_per_second_with_1_mol_per_L_of_etchant_with_its_parts_together": {"ωB97M-V": 5.3, "PBE0-D3(BJ)": 5.5, "r²SCAN-D4": 6.3, "LC-ωPBE-D3(BJ)": 4.8, "ωB97M-V in C-PCM": 6.3}}], "net_reaction": {"about": "That bond's reaction with the neutral reagent, between separate molecules in the continuum with no explicit water, each at 1 mol/L but for water, which is pure. Against eight measured equilibria, ωB97M-V's net reactions are 28 kJ/mol (109%) too favourable for the four in which HF replaces a borate's OH, and 6 (47%) off on average for the rest. Against the NBS tables (Wagman et al., J. Phys. Chem. Ref. Data 11, Suppl. 2, 1982), ωB97M-V in SMD hydrates a lone HF 14 kJ/mol (43%) too weakly, and a water 4 kJ/mol (16%) too strongly, which by itself makes the side with HF too high.", "smiles": "F + O[Si](O)(F)N[SiH3] >> N[SiH3] + O[Si](O)(F)F", "free_energy_at_25_C_kJ_per_mol": {"ωB97M-V": -64.5, "PBE0-D3(BJ)": -61.2, "r²SCAN-D4": -70.2, "LC-ωPBE-D3(BJ)": -59.4, "CCSD(T)": -65.1, "ωB97M-V in C-PCM": -66.2}, "energy_without_thermal_terms_by_ωB97M-V_kJ_per_mol": -56.2}, "starts_in_the_search": 10353, "series": ["Si–NHSiH₃, with OH or F on the centre, in which what changes is the number of F groups on the centre", "Si(OH)₂F–NHSiH₃ with each etchant"], "structures_ang": {"the separate cluster": ["O 1.959 0.740 -1.423", "Si 1.057 0.473 -0.090", "O 0.198 1.749 0.450", "F 2.207 0.160 1.001", "N -0.049 -0.793 -0.254", "Si -1.603 -1.010 0.503", "H 1.513 0.942 -2.260", "H 0.645 2.540 0.787", "H 0.229 -1.545 -0.888", "H -1.541 -0.565 1.915", "H -2.675 -0.238 -0.178", "H -1.939 -2.452 0.436"], "the reactants' complex": ["O -0.718 -1.702 -0.154", "Si 0.110 -1.154 -1.454", "O -0.321 0.311 -1.979", "F -0.381 -2.154 -2.629", "N 1.787 -1.273 -1.204", "Si 3.102 -0.265 -1.727", "F -0.299 2.193 -0.323", "N -2.142 1.195 1.314", "O 0.005 -0.625 2.179", "O -3.418 -0.989 -0.040", "O 1.558 1.416 1.330", "H -2.716 1.886 1.803", "H -0.301 1.096 -1.333", "H 2.081 -2.121 -0.713", "H 4.117 -0.185 -0.647", "H 3.778 -0.798 -2.940", "H 2.580 1.084 -2.037", "H -1.469 1.668 0.649", "H -0.436 -1.362 0.743", "H -2.747 0.528 0.790", "H -1.588 0.649 1.991", "H 0.662 0.089 1.958", "H 0.431 -1.190 2.841", "H -2.515 -1.362 -0.155", "H -3.740 -0.834 -0.941", "H 0.889 1.784 0.688", "H 1.691 2.113 1.990"], "saddle 1": ["O -1.567 1.125 0.702", "Si -0.041 1.538 1.201", "O 0.219 1.323 2.799", "F -0.232 3.161 1.157", "N 1.265 1.329 0.125", "Si 2.254 -0.040 -0.264", "F 0.083 -0.867 1.079", "N -0.932 -2.221 -0.961", "O -2.301 1.728 -1.899", "O -0.933 -0.339 -3.059", "O 0.803 -1.285 3.503", "H -1.709 0.165 0.729", "H 0.467 0.432 3.139", "H -0.358 -3.037 -1.198", "H 3.412 0.540 -1.005", "H 2.808 -0.747 0.914", "H 1.634 -1.026 -1.180", "H -1.887 -2.537 -0.762", "H 0.578 -1.330 2.535", "H -0.528 -1.731 -0.116", "H -0.943 -1.554 -1.770", "H -1.990 2.620 -2.115", "H -2.065 1.596 -0.951", "H 1.614 2.209 -0.260", "H -1.391 0.457 -2.688", "H 1.756 -1.453 3.552", "H -0.017 -0.057 -3.206"], "intermediate 1": ["O 0.773 0.840 -1.571", "Si 1.541 0.770 -0.071", "O 2.635 1.973 0.332", "F 0.222 1.707 0.578", "N 1.170 -0.554 1.011", "Si 2.276 -1.831 1.421", "F 2.832 -0.153 -0.745", "N -0.923 -1.876 -0.686", "O -1.706 1.648 -2.312", "O -3.013 -0.051 -0.580", "O -2.072 0.956 1.831", "H 1.254 0.390 -2.280", "H 2.227 2.731 0.774", "H 0.498 -0.334 1.745", "H 2.414 -2.815 0.319", "H 1.701 -2.537 2.597", "H 3.634 -1.359 1.794", "H -0.573 -1.966 -1.646", "H -1.760 -1.232 -0.671", "H -1.187 -2.803 -0.337", "H -0.173 -1.471 -0.081", "H -1.802 2.592 -2.114", "H -0.784 1.416 -2.034", "H -2.639 0.608 -1.214", "H -2.802 0.324 0.307", "H -1.236 1.286 1.437", "H -2.506 1.741 2.197"], "saddle 2": ["O 0.296 1.356 -0.845", "Si 1.178 1.312 0.563", "O 2.504 2.283 0.838", "F 0.170 2.491 1.249", "N 0.632 0.124 1.838", "Si 1.818 -1.024 2.527", "F 2.187 0.037 -0.044", "N -1.217 -1.309 0.634", "O -2.412 1.237 -0.864", "O -2.261 -0.807 -2.695", "O 0.475 -0.556 -2.782", "H 0.500 0.663 -1.522", "H 3.342 1.886 0.560", "H 0.118 0.612 2.579", "H 1.870 -2.224 1.668", "H 1.308 -1.391 3.868", "H 3.148 -0.395 2.656", "H -1.970 -0.696 0.311", "H -1.628 -2.022 1.242", "H -0.837 -1.784 -0.189", "H -0.228 -0.546 1.293", "H -2.811 2.068 -1.163", "H -1.436 1.407 -0.827", "H -2.693 -0.558 -3.526", "H -2.422 -0.048 -2.080", "H 0.869 -1.388 -2.480", "H -0.500 -0.727 -2.810"], "intermediate 2": ["O 1.196 -0.403 0.233", "Si 0.876 1.177 0.582", "O -0.345 1.668 1.567", "F 1.664 2.348 -0.264", "N -0.362 1.119 -1.021", "Si 0.307 0.322 -2.490", "F 2.012 1.282 1.822", "N 3.200 -1.713 1.407", "O -0.803 -2.258 0.412", "O -2.805 -0.615 -0.393", "O -3.006 1.766 0.950", "H 1.973 -0.868 0.716", "H -1.281 1.736 1.259", "H -0.659 2.078 -1.235", "H 0.023 -1.122 -2.395", "H -0.392 0.897 -3.664", "H 1.752 0.600 -2.587", "H -1.232 0.620 -0.769", "H 3.050 -1.840 2.411", "H 3.330 -2.647 1.009", "H 4.092 -1.223 1.304", "H -0.060 -1.606 0.362", "H -0.878 -2.482 1.352", "H -3.170 -0.936 -1.231", "H -2.137 -1.289 -0.103", "H -3.259 2.465 0.329", "H -3.084 0.927 0.439"], "saddle 3": ["O 1.245 -0.168 0.518", "Si 1.085 1.435 0.535", "O -0.265 2.135 1.062", "F 1.787 2.201 -0.699", "N -0.433 0.815 -1.563", "Si 0.379 -0.314 -2.617", "F 2.126 1.906 1.705", "N 3.100 -1.322 1.899", "O -2.817 1.891 0.395", "O -0.833 -1.909 0.796", "O -3.204 -0.775 0.085", "H 2.018 -0.620 1.095", "H -1.185 2.000 0.701", "H -0.604 1.738 -1.966", "H -0.204 -0.355 -3.987", "H 1.804 0.070 -2.751", "H 0.265 -1.666 -2.028", "H -1.324 0.471 -1.201", "H 3.182 -2.313 1.658", "H 4.020 -0.901 1.749", "H 2.912 -1.275 2.904", "H -3.027 0.927 0.283", "H -3.061 2.303 -0.447", "H -0.092 -1.268 0.661", "H -0.637 -2.642 0.193", "H -2.355 -1.210 0.357", "H -3.883 -1.155 0.662"], "the products' complex": ["O 3.418 -0.417 1.225", "Si 1.964 -0.185 0.426", "O 1.897 0.679 -1.024", "F 1.786 1.298 1.277", "N -0.942 -2.719 -0.197", "Si -1.547 -1.826 -1.566", "F 2.184 -1.662 -0.460", "N -1.559 0.944 1.662", "O 0.534 -0.735 1.094", "O -0.242 2.264 -1.711", "O -0.115 3.267 0.871", "H 3.860 -1.240 0.970", "H 2.023 0.110 -1.797", "H -0.354 -3.526 -0.417", "H -2.184 -0.588 -1.053", "H -0.390 -1.484 -2.425", "H -2.550 -2.557 -2.389", "H -2.345 0.723 1.042", "H -1.640 -3.014 0.490", "H 0.507 1.660 -1.484", "H -0.245 3.064 -0.086", "H 0.122 -1.535 0.667", "H -1.873 0.897 2.636", "H -1.016 1.685 -1.785", "H -0.771 0.261 1.493", "H 0.675 2.735 1.092", "H -1.198 1.901 1.446"]}, "run_times": ["search by a learned potential (OrbMol-v2) plus a model of solvation (27 atoms): 730 s on 32 vCPUs (AMD EPYC).", "convergence of saddles, with the descents to their ends, by B3LYP-D4 in C-PCM water, in PySCF, 3 runs (27 atoms): 755 to 763 s each on 8 vCPUs (AMD EPYC, Intel Xeon).", "relaxation of the lowest candidates by B3LYP-D4 in C-PCM water, in PySCF, 4 runs (27 atoms): 348 to 467 s each on 8 vCPUs (AMD EPYC, Intel Xeon).", "vibrations by B3LYP-D4 in C-PCM water, in PySCF, 7 runs (27 atoms): 603 to 1,616 s each on 16 vCPUs (AMD EPYC).", "def2-TZVPD single points in PySCF, in four functionals in SMD water, and in ωB97M-V also in C-PCM and a vacuum, 12 runs (2 to 27 atoms): 11 to 1,217 s each on 4 vCPUs (AMD EPYC, Intel Xeon).", "search by a learned potential (OrbMol-v2) plus a model of solvation, 3 runs (12 to 15 atoms): 90 to 397 s each on 16 vCPUs (AMD EPYC).", "relaxation of the lowest candidates by B3LYP-D4 in C-PCM water, in PySCF, 9 runs (2 to 15 atoms): 12 to 224 s each on 4 vCPUs (AMD EPYC, Intel Xeon).", "vibrations by B3LYP-D4 in C-PCM water, in PySCF, 5 runs (2 to 15 atoms): 7 to 370 s each on 4 vCPUs (AMD EPYC).", "search by a learned potential (OrbMol-v2) plus a model of solvation, 3 runs (2 to 7 atoms): 11 to 118 s each on 4 vCPUs (AMD EPYC)."]}